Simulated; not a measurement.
{"formula": "Tl3BS3", "space_group": "P2_1/m", "property": "doping limits", "method": {"name": "r²SCAN supercells of the charged native defects, at one k-point, corrected for their size, and set against HSE06's band edges", "program": "VASP 6.6.1, with our DFT code for the band edges and the permittivity, and pydefect 0.10.1 for the correction", "known_error": "Where two crystals' limits differed by 0.75 eV or more, the one with the lower value had reached the higher measured carrier density in 26 of 26 p-type pairs, mostly against three oxides, and 36 of 47 n-type ones, and in wide gaps the limits can be too hopeful by 0.7 eV or more."}, "notes": ["The limits are from vacancies of Tl, B and S; the vacancy of a whole BS₃ ion; interstitial Tl, B and S; the antisites S on B, S on Tl, B on S and Tl on S. Net charges are in brackets, with any spin. With its electrons paired, each is taken at its usual charges, or, if it has none, at growing charges of both signs, up to one that is too great for it, and beyond 4 only as far as its ions' full charges lead. Unpaired electrons are tried where one of those states has a level for them. A listed state needn't be the defect's stable one anywhere in the gap, and at a high charge may include carriers that the host traps beside it. No molecular ion was calculated as an interstitial. The supercell has 56 atoms, and its images lie 11.9 Å apart. There, at one mean-value k-point, away from Γ, VASP relaxed 72 defect structures with PBEsol, and then, with r²SCAN, each defect's best at each charge that it held. A relaxation stops, often at its first step in the second functional, once it is predicted to gain under 4 meV more in the first or 8 meV in the second, and that gain is counted. One that runs out of steps may have up to 50 meV left. The size correction (after Kumagai and Oba) uses a static permittivity of 22 to 26 by axis.", "A limit is the Fermi level at which the first of these native defects costs nothing, and says nothing of whether a dopant dissolves or is shallow.", "The remaining notes are on the crystal's structure and ground state.", "The gap in r²SCAN is typically 20 to 30% too narrow, by our tests.", "With spin–orbit coupling a gap in r²SCAN is usually too narrow, so it needn't be nearer the real one than the gap without."], "structure": {"cell": {"a": 5.581, "b": 9.807, "c": 6.716, "beta": 97.71}, "sites": [["Tl", "2e", 0.1675, 0.25, 0.0168], ["Tl", "4f", 0.2772, 0.5517, 0.6728], ["B", "2e", 0.6102, 0.25, 0.7393], ["S", "2e", 0.3252, 0.25, 0.5713], ["S", "4f", 0.2497, 0.5881, 0.178]], "relaxed_in": "r²SCAN", "starting_structure": "a measured one from the Crystallography Open Database"}, "values": {"host_band_gap_eV": 1.76, "p_type_limit_above_valence_band_eV": null, "n_type_limit_below_conduction_band_eV": 0.24, "growth_for_these_limits": "the best for each doping"}, "ground_state": {"method": "r²SCAN", "program": "our DFT code", "energy_above_hull_meV_per_atom": 0, "magnetic_order": "none"}, "notes_on_the_results": {"notes": ["Aligned by the mean electrostatic potential, HSE06's valence-band top lies 0.18 eV below r²SCAN's, and its conduction-band bottom 0.07 eV above r²SCAN's, whose gap is 1.52 eV with the supercell's settings. These values leave out spin–orbit coupling, which narrows the ground state's gap by 0.13 eV. The chemical potentials are bounded by the crystal's competing phases, calculated in our DFT code with r²SCAN at 0 K. Any lower form of its own formula is ignored.", "p-type limit: not settled, since the whole cell rearranged around one form of interstitial Tl (3+), which might pin first. The structures that did settle put it at −0.11 eV or more, counted from the valence-band top into the gap. Only with the Fermi level at that value would the BS₃ vacancy (3+) and S on B (+) cost nothing. This is with chemical potentials, counted from the elements at 0 K, of −0.66 eV for Tl, −1.52 eV for B and −0.05 eV for S, in equilibrium with solid Tl₂B₂S₅ (structure by analogy). The limit depends on how stable solid Tl₂B₂S₅ really is, for which only a predicted structure was used.", "In that growth, with the Fermi level at the valence-band top, the formation energies, in the order in which the donors would pin it, are 0.32 eV for the BS₃ vacancy (3+), 0.11 eV for S on B (+), 0.40 eV for Tl on S (3+), 0.35 eV for the S vacancy (2+), 0.99 eV for S on B (3+), 0.39 eV for S on Tl (+), 1.30 eV for interstitial Tl (3+), 0.99 eV for interstitial Tl (2+, spin 1/2), 0.62 eV for interstitial Tl (+), 2.02 eV for interstitial B (3+), 1.59 eV for Tl on S (2+, spin 1/2), 2.65 eV for interstitial B (2+, spin 1/2), 4.06 eV for B on S (3+), 4.62 eV for B on S (2+, spin 1/2), 2.46 eV for Tl on S (+) and 4.99 eV for B on S (+). Where a defect costs more at a greater charge, by these energies it never takes that charge with the Fermi level in the gap. For B on S (5+) there is only a rough estimate from PBEsol, by which it would pin the Fermi level later. Around the BS₃ vacancy (3+), its 6 nearest Tl (at first 3.33 to 3.50 Å away) move by 0.1 to 0.6 Å outwards, counted from where the ion's middle was.", "n-type limit: 0.24 eV, counted from the conduction-band bottom into the gap. With the Fermi level there, the Tl vacancy (−) costs nothing. By HSE06's edges that is too near the edge to tell whether n-type doping is hindered. This is in the growth that favours n-type doping most, with chemical potentials, counted from the elements at 0 K, of −0.19 eV for Tl, −0.28 eV for B and −0.93 eV for S, in equilibrium with solid Tl₂S from the Materials Project and solid Tl₄B₉S₉ (structure by analogy). The limit depends on how stable solid Tl₄B₉S₉ really is, for which only a predicted structure was used.", "In that growth, with the Fermi level at the conduction-band bottom, the formation energies, in the order in which the acceptors would pin it, are −0.24 eV for the Tl vacancy (−), −0.37 eV for the B vacancy (3−), 0.11 eV for interstitial S (2−), 1.23 eV for the B vacancy (2−, spin 1/2), 2.93 eV for Tl on S (3−), 3.49 eV for B on S (3−), 2.51 eV for the S vacancy (2−), 2.64 eV for Tl on S (2−, spin 1/2), 1.35 eV for interstitial S (−, spin 1/2), 3.48 eV for B on S (2−, spin 1/2), 2.40 eV for Tl on S (−), 2.44 eV for the S vacancy (−, spin 1/2) and 3.56 eV for B on S (−). Where a defect costs more at a greater charge, by these energies it never takes that charge with the Fermi level in the gap. Around the Tl vacancy (−), its 5 nearest S (at first 2.97 to 3.50 Å away) move about 0.05 Å outwards, and its 2 nearest B (at first 3.29 to 3.41 Å away) move by under 0.05 Å on average.", "S on B (2+), S on Tl (3+) and S on Tl (2+) are left out, since each doesn't hold that charge here, and takes electrons from the valence band or from distant atoms. Whether a defect holds a charge was tested only in PBEsol or r²SCAN, so a state that is left out might be held with the Fermi level between r²SCAN's band edge and HSE06's. A hole or an electron in a wide orbital that is made of a band's own states is taken to move with that band's edge from r²SCAN to HSE06. The formation energies above include that change, which is 0.35 eV for interstitial Tl (3+), 0.18 eV for interstitial Tl (2+, spin 1/2), 0.35 eV for S on B (3+), 0.13 eV for the S vacancy (2−), 0.07 eV for the S vacancy (−, spin 1/2), 0.18 eV for the B vacancy (2−, spin 1/2), 0.13 eV for Tl on S (3−) and 0.07 eV for Tl on S (2−, spin 1/2)."]}, "run_times": {"this_property": ["Our DFT code, r²SCAN single point (14 atoms, 36 k-points): 4 s on 4 vCPUs (AMD EPYC).", "Our DFT code, r²SCAN single point (14 atoms, 120 k-points): 9 s on 16 vCPUs (Intel Xeon).", "Our DFT code, HSE06 single point with band energies (14 atoms, 32 k-points, bands at 6 k-points): 3.9 min on 16 vCPUs (Intel Xeon).", "Our DFT code, r²SCAN single point with band energies (14 atoms, 72 k-points, bands at 4 k-points): 10 s on 4 vCPUs (AMD EPYC).", "Our DFT code, r²SCAN DFPT Γ-point phonons, permittivity and Born charges with their ground state (14 atoms, 40 k-points, further k-points of its own for the field's response): 85 s on 16 vCPUs (AMD EPYC).", "Our DFT code, r²SCAN DFPT Γ-point phonons with their ground state (14 atoms, 168 k-points): 70 s on 16 vCPUs (AMD EPYC).", "pydefect, finite-size charge corrections, 101 runs: 1 to 4 s each on 4 vCPUs (AMD EPYC), summing to 4.2 min.", "Its runs, timed or not, include those on the perfect crystal, and any on an element, but not those behind its hull of competing phases."]}}